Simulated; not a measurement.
{"formula": "La2YMg3", "space_group": "P4/mmm", "property": "electric field gradients and quadrupole couplings", "method": {"name": "r²SCAN", "program": "dft", "known_error": "In our tests on 74 crystals, 83 quadrupole couplings of various elements lay typically 10% from the measured ones, and within 25% four times in five, though small ones can be far off."}, "notes": ["The gradients are for atoms at rest. Vzz is the tensor's principal value of largest size. A coupling is the size of eQVzz/h, for the isotope's tabulated quadrupole moment Q (Stone, IAEA, INDC(NDS)-0833, 2021). A site's number counts its element's sites in the structure's order."], "caution": "Some of these results are doubtful; see the notes after them.", "structure": {"cell": {"a": 3.904, "c": 11.855}, "sites": [["La", "2g", 0, 0, 0.3277], ["Y", "1a", 0, 0, 0], ["Mg", "1d", 0.5, 0.5, 0.5], ["Mg", "2h", 0.5, 0.5, 0.1531]], "relaxed_in": "r²SCAN", "starting_structure": "a calculated one from the Alexandria database"}, "values": {"sites": {"La": {"Vzz_1e21_V_per_m2": -3.05, "asymmetry": 0.0, "Vzz_axis": "along c", "isotope": "139La", "quadrupole_coupling_size_MHz": 15.2, "highest_NQR_line_MHz": 3.26}, "Y": {"Vzz_1e21_V_per_m2": 1.34, "asymmetry": 0.0}, "Mg1": {"Vzz_1e21_V_per_m2": 0.04}, "Mg2": {"Vzz_1e21_V_per_m2": -0.05, "asymmetry": 0.0, "isotope": "25Mg", "quadrupole_coupling_size_MHz": 0.228, "highest_NQR_line_MHz": 0.068}}}, "ground_state": {"method": "r²SCAN", "program": "dft", "energy_above_hull_meV_per_atom": 8, "magnetic_order": "none"}, "notes_on_the_results": {"notes": ["At Y, Mg1 and Mg2, a coarser mesh of k-points may change the gradient by up to a quarter, or by 0.04 × 10²¹ V/m² where it is small.", "At Mg1 the asymmetry comes out as 0.00, and 25Mg's coupling and highest NQR line as 0.182 and 0.055 MHz. Only Vzz is given as a value, and it shows only that the gradient is near zero, since in a metal so small a one may be mostly the k-mesh's noise."]}, "run_times": {"this_property": ["r²SCAN single point with electric field gradients (6 atoms, 2,250 k-points): 13 s on 16 vCPUs (AMD EPYC).", "r²SCAN single point with electric field gradients (6 atoms, 1,024 k-points): 16 s on 4 vCPUs (AMD EPYC).", "Together these used 4.5 vCPU-minutes."]}}